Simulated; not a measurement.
{"material": "Ni₃B on 6H-SiC(000-1)", "family": "contacts to silicon carbide", "design": {"semiconductor": "6H-SiC", "face": "(000-1)", "contact": "Ni3B"}, "name": "Ni₃B on 6H-SiC(000-1)", "semiconductor": "6H-SiC", "semiconductor_face": "(000-1)", "contact": "Ni3B", "contact_structure": "relaxed from COD 8102955", "contact_space_group": "Pnma", "spin": "none, so any magnetic order is left out", "terminating_element": null, "segregated_element": null, "method": "Periodic cells of alternating semiconductor and contact, each with two interfaces and its own orientation of the contact, which takes the strain. The learned potential PET-MAD chose each cell's endings and arrangement. Our DFT code then relaxed all but the semiconductor's middle in r²SCAN (PAW, 480 eV). A barrier joins r²SCAN's Fermi level to the bulk's HSE06 band edges through the electrostatic potential in that middle, with spin–orbit coupling in the valence edge. It is the named face's, and the interface energy is the mean of that face's and the opposite one's. The interface energy is against the bulk semiconductor and the strained contact, whose strain energy is the learned potential's, at the chemical potentials given, which are in the middle of any range that is left free, and against the pure element for any added atoms. That with no reservoir has each cell at the potentials that favour it least, of those that the two crystals allow. A relaxation has settled once its forces are under 0.12 eV/Å and the next step promises under 0.03 eV, or once they are under 0.35 eV/Å and two steps have gained under 0.03 eV.", "check_against_measurements": {"summary": "This method failed its comparison with measurements on such contacts. Against 8 published barriers of cleanly laid or reacted contacts on bare 6H-SiC, it was 0.39 eV off (root mean square), and 0.18 eV too high on average. Seven more, on oxygen-covered 3C-SiC, were 0.71 eV too low. Over all 15, the difference between two contacts was 0.51 eV off, which is worse than the 0.41 eV of predicting none, and had the right sign in only 12 of 23 pairs that differ by 0.2 eV or more. Most compounds, and interface energies, are unchecked. The calculated gaps are 0.11 to 0.14 eV under the measured ones in Hara's thesis (Kyoto University). So these values are this method's, and aren't known to be a real contact's.", "properties": {}}, "notes": ["on this polar face the barrier is rough, as the potential's slope in the semiconductor's middle is followed in a straight line to the face", "every interface is clean and at 0 K; the search lets the outer 3 to 4 Å of each crystal mix, which for a reactive metal can take up most or all of the contact, as that may be only 11 Å thick", "the search is short and can miss the lowest arrangement, and the barriers have no image lowering or band bending", "the k-mesh is shifted to leave out the zone's centre, so states at a band's very edge aren't sampled; a negative barrier means that the Fermi level lies in the band, and its size is rough", "VASP supplied the band edges' small steps from the k-mesh to the true extrema, and the spin–orbit shift", "the search could add or remove outer atoms, so the element that meets the contact needn't be the one that usually ends this face"], "electron_barrier_eV": 1.0, "hole_barrier_eV": 1.91, "hse06_band_gap_eV": 2.91, "interface_energy_J_per_m2": 1.38, "interface_energy_with_no_reservoir_J_per_m2": 1.91, "values_are": "means over the cells", "cells_without_a_result": 0, "barrier_standard_error_eV": 0.16, "barrier_standard_error_is": "from the 0.27 eV by which such a contact's cells usually scatter", "chemical_potentials_against_the_elements_eV": {"Si": -0.36, "C": -0.36, "Ni": -0.16, "B": -0.48}, "cells": [{"contact_face": "(001)", "contact_strains_percent": [3.7, -6.2], "area_angstrom2": 32.8, "formula": "C32B13Ni41Si37", "electron_barrier_eV": 1.02, "hole_barrier_eV": 1.89, "interface_energy_J_per_m2": 1.42, "rough_electron_barrier_at_the_opposite_face_eV": 1.07, "k_mesh": [6, 4, 1], "largest_force_eV_per_angstrom": 0.112, "relaxation_settled": true, "thickest_mixed_layer_angstrom": 0.6, "contact_atoms": 54, "contact_atoms_over_3.6_angstrom_from_the_semiconductors": 34, "structure_from_the_learned_potential": {"lattice_angstrom": [[4.615, 2.664, 0.0], [-3.077, 5.329, 0.0], [-0.545, -0.33, 37.269]], "species": ["Ni", "Ni", "B", "Ni", "B", "Ni", "Ni", "Ni", "Si", "B", "Ni", "Ni", "Si", "Si", "Si", "Si", "C", "C", "C", "C", "Si", "Si", "Si", "Si", "C", "C", "C", "C", "Si", "Si", "Si", "Si", "C", "C", "C", "C", "Si", "Si", "Si", "Si", "C", "C", "C", "C", "Si", "Si", "Si", "Si", "C", "C", "C", "C", "Si", "Si", "Si", "Si", "C", "C", "C", "C", "Si", "Si", "Si", "Si", "C", "C", "C", "C", "Si", "Si", "Si", "Si", "C", "C", "C", "C", "Si", "Si", "Si", "Si", "Ni", "Ni", "Ni", "Ni", "Ni", "Ni", "B", "B", "Ni", "Ni", "Ni", "Ni", "Ni", "Ni", "B", "B", "Ni", "Ni", "Ni", "Ni", "Ni", "Ni", "B", "B", "Ni", "Ni", "Ni", "Ni", "Ni", "Ni", "B", "B", "Ni", "Ni", "Ni", "Ni", "Ni", "Ni", "B", "B", "Ni", "Ni", "Ni"], "cartesian_positions_angstrom": [[3.467, 4.158, -14.447], [2.248, 6.269, -14.448], [-0.298, 3.39, -14.251], [-0.028, 7.101, -14.081], [-2.988, 5.391, -13.579], [1.227, 4.275, -12.953], [0.708, 1.854, -12.863], [-1.126, 5.032, -12.866], [-1.352, 2.784, -12.586], [-0.559, 6.792, -12.272], [1.421, 6.549, -12.014], [3.286, 3.304, -12.005], [1.509, 4.425, -10.528], [-1.517, 4.475, -10.429], [0.039, 1.782, -10.429], [-0.029, 7.089, -10.245], [0.001, 3.556, -9.792], [3.064, 3.573, -9.784], [1.548, 6.197, -9.784], [-1.562, 6.206, -9.697], [0.006, 3.558, -7.887], [3.075, 3.565, -7.876], [1.547, 6.211, -7.875], [-1.549, 6.212, -7.829], [-1.531, 2.67, -7.258], [1.539, 2.673, -7.253], [0.006, 5.328, -7.253], [4.602, 2.658, -7.248], [-1.535, 2.667, -5.351], [0.005, 5.328, -5.35], [-0.004, -0.002, -5.347], [1.54, 2.67, -5.35], [1.541, 6.216, -4.723], [1.539, 0.889, -4.729], [3.077, 3.555, -4.722], [0.001, 3.554, -4.723], [1.538, 6.217, -2.831], [1.538, 0.888, -2.831], [3.077, 3.553, -2.831], [0.0, 3.553, -2.831], [0.0, 7.105, -2.204], [0.0, 1.776, -2.204], [1.538, 4.441, -2.204], [-1.538, 4.441, -2.204], [0.0, 7.105, -0.317], [0.0, 1.776, -0.317], [1.538, 4.441, -0.317], [-1.538, 4.441, -0.317], [-1.538, 2.664, 0.307], [0.0, 5.329, 0.307], [0.0, 0.0, 0.307], [1.538, 2.664, 0.307], [-1.538, 2.664, 2.2], [0.0, 5.329, 2.2], [0.0, 0.0, 2.2], [1.538, 2.664, 2.2], [0.0, 7.105, 2.831], [0.0, 1.776, 2.831], [1.538, 4.441, 2.831], [-1.538, 4.441, 2.831], [0.002, 7.104, 4.724], [-0.002, 1.776, 4.71], [1.537, 4.438, 4.718], [-1.537, 4.436, 4.71], [1.551, 6.211, 5.354], [1.529, 0.881, 5.335], [3.079, 3.562, 5.355], [-0.006, 3.547, 5.351], [1.52, 0.875, 7.216], [-0.0, 3.55, 7.24], [1.554, 6.213, 7.243], [3.082, 3.564, 7.243], [1.544, 2.66, 7.803], [0.002, 5.332, 7.802], [4.59, 2.648, 7.868], [-1.526, 2.669, 7.961], [1.74, 2.49, 9.651], [-0.044, 5.586, 9.649], [4.283, 2.472, 9.76], [-1.253, 2.826, 9.891], [0.634, 3.918, 10.957], [-1.61, 4.801, 11.002], [0.277, 1.531, 11.005], [2.774, 3.003, 11.678], [0.908, 6.23, 11.683], [-1.442, 2.72, 12.175], [-1.11, 6.463, 12.339], [1.538, 4.439, 12.729], [0.318, 0.181, 13.087], [0.817, 2.634, 13.175], [-0.387, 4.716, 13.177], [1.775, 5.954, 14.07], [2.969, 3.885, 14.069], [-0.482, 6.825, 14.256], [-0.823, 3.074, 14.394], [1.138, 7.759, 14.986], [0.775, 3.998, 15.299], [0.382, 1.587, 15.341], [-1.509, 4.863, 15.342], [2.705, 2.927, 16.287], [0.812, 6.204, 16.288], [-1.528, 2.668, 16.323], [-1.166, 6.43, 16.634], [1.488, 4.409, 17.223], [-2.774, 5.502, 17.417], [0.666, 2.572, 17.547], [-0.514, 4.615, 17.548], [1.908, 6.014, 18.443], [3.088, 3.97, 18.445], [-0.43, 6.854, 18.516], [-0.776, 3.101, 18.94], [1.203, 7.796, 19.359], [0.87, 4.052, 19.523], [0.462, 1.629, 19.8], [-1.433, 4.909, 19.8], [2.694, 2.91, 20.591], [0.794, 6.202, 20.592], [-1.453, 2.71, 20.867], [-1.149, 6.438, 21.148], [1.488, 4.407, 21.427], [-2.798, 5.486, 21.826], [0.784, 2.616, 22.053], [-0.417, 4.693, 22.054]]}, "structure_relaxed_in_r2scan": {"lattice_angstrom": [[4.615, 2.664, 0.0], [-3.077, 5.329, 0.0], [-0.531, -0.319, 37.282]], "species": ["Ni", "Ni", "B", "Ni", "B", "Ni", "Ni", "Ni", "Si", "B", "Ni", "Ni", "Si", "Si", "Si", "Si", "C", "C", "C", "C", "Si", "Si", "Si", "Si", "C", "C", "C", "C", "Si", "Si", "Si", "Si", "C", "C", "C", "C", "Si", "Si", "Si", "Si", "C", "C", "C", "C", "Si", "Si", "Si", "Si", "C", "C", "C", "C", "Si", "Si", "Si", "Si", "C", "C", "C", "C", "Si", "Si", "Si", "Si", "C", "C", "C", "C", "Si", "Si", "Si", "Si", "C", "C", "C", "C", "Si", "Si", "Si", "Si", "Ni", "Ni", "Ni", "Ni", "Ni", "Ni", "B", "B", "Ni", "Ni", "Ni", "Ni", "Ni", "Ni", "B", "B", "Ni", "Ni", "Ni", "Ni", "Ni", "Ni", "B", "B", "Ni", "Ni", "Ni", "Ni", "Ni", "Ni", "B", "B", "Ni", "Ni", "Ni", "Ni", "Ni", "Ni", "B", "B", "Ni", "Ni", "Ni"], "cartesian_positions_angstrom": [[3.454, 4.151, -14.472], [2.238, 6.258, -14.473], [-0.304, 3.386, -14.245], [-0.036, 7.095, -14.122], [-2.997, 5.385, -13.542], [1.24, 4.277, -12.978], [0.696, 1.864, -12.883], [-1.122, 5.013, -12.885], [-1.366, 2.773, -12.601], [-0.574, 6.783, -12.298], [1.409, 6.544, -12.044], [3.285, 3.294, -12.034], [1.511, 4.428, -10.523], [-1.515, 4.474, -10.452], [0.041, 1.785, -10.452], [-0.011, 7.1, -10.263], [0.0, 3.555, -9.792], [3.069, 3.581, -9.758], [1.557, 6.199, -9.756], [-1.549, 6.212, -9.715], [0.008, 3.559, -7.898], [3.076, 3.569, -7.874], [1.551, 6.21, -7.872], [-1.545, 6.215, -7.846], [-1.525, 2.673, -7.243], [1.541, 2.672, -7.245], [0.007, 5.329, -7.244], [4.609, 2.662, -7.243], [-1.533, 2.668, -5.352], [0.004, 5.328, -5.353], [-0.002, -0.0, -5.352], [1.539, 2.669, -5.354], [1.54, 6.218, -4.716], [1.539, 0.889, -4.72], [3.077, 3.555, -4.716], [0.002, 3.554, -4.715], [1.538, 6.217, -2.831], [1.538, 0.888, -2.831], [3.077, 3.553, -2.831], [0.0, 3.553, -2.831], [0.0, 7.105, -2.204], [0.0, 1.776, -2.204], [1.538, 4.441, -2.204], [-1.538, 4.441, -2.204], [0.0, 7.105, -0.317], [0.0, 1.776, -0.317], [1.538, 4.441, -0.317], [-1.538, 4.441, -0.317], [-1.538, 2.664, 0.307], [0.0, 5.329, 0.307], [0.0, 0.0, 0.307], [1.538, 2.664, 0.307], [-1.538, 2.664, 2.2], [0.0, 5.329, 2.2], [0.0, 0.0, 2.2], [1.538, 2.664, 2.2], [0.0, 7.105, 2.831], [0.0, 1.776, 2.831], [1.538, 4.441, 2.831], [-1.538, 4.441, 2.831], [0.002, 7.106, 4.73], [-0.003, 1.778, 4.715], [1.536, 4.439, 4.723], [-1.538, 4.436, 4.715], [1.551, 6.212, 5.35], [1.529, 0.882, 5.334], [3.079, 3.565, 5.349], [-0.006, 3.549, 5.353], [1.524, 0.879, 7.218], [0.004, 3.554, 7.253], [1.557, 6.216, 7.243], [3.087, 3.568, 7.243], [1.553, 2.664, 7.802], [0.008, 5.34, 7.802], [4.592, 2.65, 7.865], [-1.521, 2.673, 7.965], [1.728, 2.482, 9.65], [-0.063, 5.583, 9.651], [4.278, 2.468, 9.755], [-1.253, 2.827, 9.901], [0.609, 3.903, 10.951], [-1.618, 4.806, 11.0], [0.28, 1.522, 11.0], [2.777, 3.022, 11.658], [0.93, 6.22, 11.659], [-1.428, 2.726, 12.194], [-1.097, 6.47, 12.332], [1.544, 4.442, 12.709], [0.322, 0.184, 13.088], [0.834, 2.636, 13.179], [-0.375, 4.73, 13.18], [1.78, 5.957, 14.062], [2.974, 3.888, 14.062], [-0.49, 6.82, 14.267], [-0.815, 3.079, 14.388], [1.139, 7.76, 14.973], [0.786, 4.004, 15.288], [0.379, 1.583, 15.353], [-1.513, 4.862, 15.353], [2.709, 2.924, 16.281], [0.813, 6.209, 16.281], [-1.508, 2.679, 16.327], [-1.162, 6.432, 16.632], [1.496, 4.413, 17.196], [-2.774, 5.501, 17.427], [0.678, 2.584, 17.56], [-0.498, 4.62, 17.56], [1.897, 6.006, 18.441], [3.075, 3.965, 18.441], [-0.444, 6.846, 18.521], [-0.785, 3.096, 18.924], [1.197, 7.793, 19.341], [0.864, 4.048, 19.554], [0.448, 1.619, 19.806], [-1.448, 4.903, 19.806], [2.703, 2.917, 20.595], [0.804, 6.206, 20.595], [-1.448, 2.713, 20.86], [-1.141, 6.444, 21.123], [1.488, 4.408, 21.444], [-2.791, 5.491, 21.861], [0.787, 2.617, 22.058], [-0.414, 4.698, 22.059]]}}, {"contact_face": "(010)", "contact_strains_percent": [3.7, -5.5], "area_angstrom2": 65.6, "formula": "C64B24Ni83Si73", "electron_barrier_eV": 1.08, "hole_barrier_eV": 1.83, "interface_energy_J_per_m2": 1.37, "rough_electron_barrier_at_the_opposite_face_eV": 1.21, "k_mesh": [6, 2, 1], "largest_force_eV_per_angstrom": 0.071, "relaxation_settled": true, "thickest_mixed_layer_angstrom": 0.7, "contact_atoms": 107, "contact_atoms_over_3.6_angstrom_from_the_semiconductors": 72, "structure_from_the_learned_potential": {"lattice_angstrom": [[4.615, 2.664, 0.0], [-6.153, 10.658, 0.0], [-4.321, 2.886, 37.216]], "species": ["B", "Ni", "Ni", "B", "Ni", "Ni", "B", "Ni", "Ni", "B", "B", "B", "Ni", "Ni", "Ni", "Ni", "Ni", "Ni", "Si", "Ni", "Ni", "Ni", "Ni", "Ni", "Si", "Si", "Si", "Si", "Si", "Si", "Si", "Si", "C", "C", "C", "C", "C", "C", "C", "C", "Si", "Si", "Si", "Si", "Si", "Si", "Si", "Si", "C", "C", "C", "C", "C", "C", "C", "C", "Si", "Si", "Si", "Si", "Si", "Si", "Si", "Si", "C", "C", "C", "C", "C", "C", "C", "C", "Si", "Si", "Si", "Si", "Si", "Si", "Si", "Si", "C", "C", "C", "C", "C", "C", "C", "C", "Si", "Si", "Si", "Si", "Si", "Si", "Si", "Si", "C", "C", "C", "C", "C", "C", "C", "C", "Si", "Si", "Si", "Si", "Si", "Si", "Si", "Si", "C", "C", "C", "C", "C", "C", "C", "C", "Si", "Si", "Si", "Si", "Si", "Si", "Si", "Si", "C", "C", "C", "C", "C", "C", "C", "C", "Si", "Si", "Si", "Si", "Si", "Si", "Si", "Si", "C", "C", "C", "C", "C", "C", "C", "C", "Si", "Si", "Si", "Si", "Si", "Si", "Si", "Si", "Ni", "Ni", "Ni", "Ni", "Ni", "Ni", "Ni", "Ni", "Ni", "Ni", "Ni", "Ni", "Ni", "Ni", "Ni", "Ni", "B", "B", "B", "B", "Ni", "Ni", "B", "B", "Ni", "Ni", "Ni", "Ni", "Ni", "Ni", "Ni", "Ni", "Ni", "Ni", "Ni", "Ni", "Ni", "Ni", "Ni", "Ni", "Ni", "Ni", "B", "B", "B", "B", "B", "B", "Ni", "Ni", "Ni", "Ni", "Ni", "Ni", "Ni", "Ni", "Ni", "Ni", "Ni", "Ni", "Ni", "Ni", "Ni", "Ni", "Ni", "Ni", "B", "B", "B", "B", "B", "B", "Ni", "Ni", "Ni", "Ni", "Ni", "Ni", "Ni", "Ni", "Ni", "Ni", "Ni", "Ni"], "cartesian_positions_angstrom": [[0.396, 3.298, -14.286], [-4.693, 8.722, -14.333], [2.058, 2.181, -14.367], [-0.092, 9.39, -14.148], [-0.773, 1.543, -14.13], [-2.098, 9.029, -14.168], [-2.039, 12.902, -14.183], [-2.801, 5.104, -14.04], [-0.024, 5.59, -14.063], [-1.613, 6.82, -14.005], [2.034, 5.792, -13.993], [-3.574, 10.327, -13.882], [-3.245, 7.197, -12.85], [-0.982, 3.574, -12.779], [1.523, 4.159, -12.823], [-0.407, 7.962, -12.761], [-5.265, 10.418, -12.742], [-2.964, 11.818, -12.61], [0.846, 2.02, -12.499], [-0.994, 10.413, -12.464], [-1.413, 5.915, -12.006], [1.376, 6.389, -11.992], [-3.189, 9.387, -12.002], [3.536, 3.534, -11.826], [-3.131, 7.105, -10.537], [1.513, 4.413, -10.485], [-0.052, 7.159, -10.446], [-1.517, 4.362, -10.425], [-4.694, 9.827, -10.4], [-3.051, 12.359, -10.368], [-1.516, 9.808, -10.391], [0.056, 1.792, -10.186], [-1.572, 6.21, -9.844], [1.516, 6.2, -9.818], [-3.095, 8.885, -9.837], [3.063, 3.54, -9.759], [-0.007, 8.893, -9.766], [0.012, 3.565, -9.707], [-1.525, 11.548, -9.681], [-4.59, 11.547, -9.645], [-1.551, 6.215, -7.931], [1.526, 6.217, -7.914], [-3.08, 8.886, -7.916], [0.003, 8.888, -7.886], [3.075, 3.549, -7.859], [0.004, 3.568, -7.836], [-1.53, 11.547, -7.822], [-4.601, 11.541, -7.794], [-1.544, 7.989, -7.291], [-3.075, 5.324, -7.28], [3.066, 5.334, -7.262], [-0.01, 5.348, -7.265], [-4.598, 7.994, -7.247], [1.542, 2.674, -7.218], [4.609, 2.669, -7.215], [-3.065, 10.642, -7.223], [-4.604, 7.992, -5.352], [-3.07, 10.647, -5.336], [-3.075, 5.328, -5.37], [-1.54, 7.99, -5.374], [-1.544, 2.669, -5.355], [-0.004, 5.342, -5.36], [-0.003, 0.002, -5.33], [1.54, 2.671, -5.332], [-1.533, 11.543, -4.715], [1.543, 0.888, -4.713], [-0.0, 8.877, -4.732], [-3.07, 8.874, -4.715], [1.536, 6.22, -4.725], [-1.543, 6.219, -4.728], [3.076, 3.56, -4.71], [-0.005, 3.561, -4.725], [-1.538, 11.546, -2.831], [1.538, 0.888, -2.831], [0.0, 8.882, -2.831], [-3.077, 8.882, -2.831], [1.538, 6.217, -2.831], [-1.538, 6.217, -2.831], [3.077, 3.553, -2.831], [0.0, 3.553, -2.831], [-3.077, 12.434, -2.204], [0.0, 1.776, -2.204], [-1.538, 9.77, -2.204], [-4.615, 9.77, -2.204], [0.0, 7.105, -2.204], [-3.077, 7.105, -2.204], [1.538, 4.441, -2.204], [-1.538, 4.441, -2.204], [-3.077, 12.434, -0.317], [0.0, 1.776, -0.317], [-1.538, 9.77, -0.317], [-4.615, 9.77, -0.317], [0.0, 7.105, -0.317], [-3.077, 7.105, -0.317], [1.538, 4.441, -0.317], [-1.538, 4.441, -0.317], [-4.615, 7.993, 0.307], [-3.077, 10.658, 0.307], [-3.077, 5.329, 0.307], [-1.538, 7.993, 0.307], [-1.538, 2.664, 0.307], [0.0, 5.329, 0.307], [0.0, 0.0, 0.307], [1.538, 2.664, 0.307], [-4.615, 7.993, 2.2], [-3.077, 10.658, 2.2], [-3.077, 5.329, 2.2], [-1.538, 7.993, 2.2], [-1.538, 2.664, 2.2], [0.0, 5.329, 2.2], [0.0, 0.0, 2.2], [1.538, 2.664, 2.2], [-3.077, 12.434, 2.831], [0.0, 1.776, 2.831], [-1.538, 9.77, 2.831], [-4.615, 9.77, 2.831], [0.0, 7.105, 2.831], [-3.077, 7.105, 2.831], [1.538, 4.441, 2.831], [-1.538, 4.441, 2.831], [-3.072, 12.425, 4.717], [0.005, 1.762, 4.72], [-1.536, 9.774, 4.724], [-4.609, 9.767, 4.724], [-0.008, 7.114, 4.72], [-3.08, 7.112, 4.717], [1.531, 4.44, 4.704], [-1.541, 4.432, 4.704], [-1.529, 11.543, 5.365], [1.556, 0.879, 5.372], [0.003, 8.899, 5.371], [-3.073, 8.888, 5.365], [1.529, 6.221, 5.334], [-1.552, 6.204, 5.327], [3.061, 3.544, 5.327], [0.001, 3.54, 5.334], [3.042, 3.543, 7.201], [-1.561, 6.188, 7.201], [1.516, 6.22, 7.213], [-0.006, 3.527, 7.213], [-1.51, 11.561, 7.261], [-3.047, 8.895, 7.26], [0.0, 8.912, 7.276], [-4.585, 11.526, 7.276], [-1.533, 7.961, 7.799], [4.592, 2.681, 7.8], [-0.016, 5.302, 7.79], [3.049, 5.324, 7.789], [1.519, 2.645, 7.902], [1.515, 7.981, 7.902], [-3.0, 10.652, 7.95], [-4.579, 8.058, 7.95], [-1.324, 7.607, 9.619], [4.389, 3.04, 9.619], [-1.432, 2.523, 9.651], [-0.07, 5.49, 9.652], [1.287, 2.418, 9.813], [1.202, 7.894, 9.813], [-4.423, 8.295, 9.886], [-2.72, 10.669, 9.886], [-0.732, 9.201, 10.95], [-4.704, 10.741, 10.952], [-0.247, 3.744, 10.996], [1.582, 5.9, 10.997], [3.172, 1.955, 11.02], [-2.87, 7.094, 11.022], [-1.118, 11.379, 11.774], [-3.002, 9.324, 11.776], [3.092, 4.285, 11.873], [-0.894, 5.856, 11.876], [1.082, 2.143, 12.07], [0.865, 7.853, 12.071], [0.869, 4.332, 13.141], [-1.964, 3.907, 13.142], [-1.336, 7.896, 13.116], [0.017, 0.216, 13.117], [-4.522, 9.717, 13.095], [-1.535, 9.87, 13.1], [2.61, 2.745, 13.171], [-2.466, 6.212, 13.174], [-4.111, 7.412, 13.145], [-3.324, 11.379, 13.146], [0.614, 6.27, 13.198], [-0.412, 2.719, 13.199], [3.024, 4.292, 14.375], [0.925, 7.835, 14.446], [-1.144, 11.376, 14.344], [1.098, 2.204, 14.446], [-0.917, 5.794, 14.377], [-3.025, 9.3, 14.345], [-4.719, 10.681, 15.213], [-0.584, 3.623, 15.235], [-2.634, 7.157, 15.212], [3.345, 2.125, 15.213], [1.316, 5.67, 15.235], [-0.796, 9.217, 15.213], [-0.213, 1.357, 16.466], [-2.242, 4.925, 16.471], [-4.324, 8.449, 16.437], [1.608, 3.58, 16.472], [-0.459, 7.123, 16.468], [-2.532, 10.675, 16.436], [1.832, 1.578, 16.45], [-0.194, 5.15, 16.476], [-2.286, 8.698, 16.463], [-1.302, 12.315, 16.463], [2.829, 5.241, 16.48], [0.753, 8.787, 16.448], [3.328, 2.117, 17.692], [1.302, 5.677, 17.72], [-0.766, 9.222, 17.691], [-4.704, 10.696, 17.693], [-0.581, 3.614, 17.721], [-2.644, 7.152, 17.691], [2.999, 4.284, 18.531], [0.937, 7.842, 18.528], [-1.141, 11.377, 18.518], [1.097, 2.2, 18.532], [-0.938, 5.777, 18.54], [-3.004, 9.313, 18.517], [0.028, 0.265, 19.772], [-1.997, 3.896, 19.827], [-4.082, 7.412, 19.755], [-3.318, 11.41, 19.76], [0.831, 4.301, 19.822], [-1.286, 7.878, 19.759], [2.59, 2.738, 19.769], [0.609, 6.284, 19.747], [-1.524, 9.858, 19.778], [-0.411, 2.696, 19.753], [-2.462, 6.204, 19.787], [-4.538, 9.741, 19.744], [3.036, 4.283, 20.963], [0.856, 7.878, 20.971], [-1.115, 11.375, 21.02], [1.071, 2.16, 21.005], [-0.861, 5.785, 20.997], [-3.056, 9.338, 21.006], [-4.7, 10.677, 21.898], [-0.591, 3.541, 22.012], [-2.64, 7.225, 21.827], [3.327, 2.049, 21.847], [1.384, 5.737, 21.921], [-0.878, 9.219, 21.871]]}, "structure_relaxed_in_r2scan": {"lattice_angstrom": [[4.615, 2.664, 0.0], [-6.153, 10.658, 0.0], [-4.314, 2.912, 37.231]], "species": ["B", "Ni", "Ni", "B", "Ni", "Ni", "B", "Ni", "Ni", "B", "B", "B", "Ni", "Ni", "Ni", "Ni", "Ni", "Ni", "Si", "Ni", "Ni", "Ni", "Ni", "Ni", "Si", "Si", "Si", "Si", "Si", "Si", "Si", "Si", "C", "C", "C", "C", "C", "C", "C", "C", "Si", "Si", "Si", "Si", "Si", "Si", "Si", "Si", "C", "C", "C", "C", "C", "C", "C", "C", "Si", "Si", "Si", "Si", "Si", "Si", "Si", "Si", "C", "C", "C", "C", "C", "C", "C", "C", "Si", "Si", "Si", "Si", "Si", "Si", "Si", "Si", "C", "C", "C", "C", "C", "C", "C", "C", "Si", "Si", "Si", "Si", "Si", "Si", "Si", "Si", "C", "C", "C", "C", "C", "C", "C", "C", "Si", "Si", "Si", "Si", "Si", "Si", "Si", "Si", "C", "C", "C", "C", "C", "C", "C", "C", "Si", "Si", "Si", "Si", "Si", "Si", "Si", "Si", "C", "C", "C", "C", "C", "C", "C", "C", "Si", "Si", "Si", "Si", "Si", "Si", "Si", "Si", "C", "C", "C", "C", "C", "C", "C", "C", "Si", "Si", "Si", "Si", "Si", "Si", "Si", "Si", "Ni", "Ni", "Ni", "Ni", "Ni", "Ni", "Ni", "Ni", "Ni", "Ni", "Ni", "Ni", "Ni", "Ni", "Ni", "Ni", "B", "B", "B", "B", "Ni", "Ni", "B", "B", "Ni", "Ni", "Ni", "Ni", "Ni", "Ni", "Ni", "Ni", "Ni", "Ni", "Ni", "Ni", "Ni", "Ni", "Ni", "Ni", "Ni", "Ni", "B", "B", "B", "B", "B", "B", "Ni", "Ni", "Ni", "Ni", "Ni", "Ni", "Ni", "Ni", "Ni", "Ni", "Ni", "Ni", "Ni", "Ni", "Ni", "Ni", "Ni", "Ni", "B", "B", "B", "B", "B", "B", "Ni", "Ni", "Ni", "Ni", "Ni", "Ni", "Ni", "Ni", "Ni", "Ni", "Ni", "Ni"], "cartesian_positions_angstrom": [[0.387, 3.291, -14.282], [-4.699, 8.696, -14.331], [2.039, 2.147, -14.369], [-0.094, 9.362, -14.17], [-0.791, 1.522, -14.139], [-2.106, 8.992, -14.183], [-2.037, 12.878, -14.18], [-2.829, 5.085, -14.066], [-0.031, 5.559, -14.086], [-1.618, 6.795, -14.008], [2.029, 5.769, -14.013], [-3.58, 10.308, -13.872], [-3.253, 7.16, -12.85], [-1.005, 3.584, -12.811], [1.502, 4.142, -12.817], [-0.391, 7.924, -12.795], [-5.274, 10.415, -12.736], [-2.971, 11.809, -12.613], [0.8, 2.015, -12.511], [-1.022, 10.376, -12.491], [-1.397, 5.911, -12.029], [1.377, 6.382, -12.013], [-3.211, 9.357, -12.019], [3.508, 3.538, -11.81], [-3.126, 7.115, -10.531], [1.518, 4.419, -10.479], [-0.049, 7.17, -10.445], [-1.512, 4.366, -10.425], [-4.702, 9.837, -10.406], [-3.041, 12.347, -10.378], [-1.512, 9.827, -10.393], [0.069, 1.801, -10.192], [-1.565, 6.215, -9.841], [1.52, 6.209, -9.817], [-3.09, 8.899, -9.833], [3.071, 3.541, -9.764], [-0.003, 8.902, -9.761], [0.016, 3.572, -9.701], [-1.522, 11.557, -9.662], [-4.585, 11.554, -9.641], [-1.547, 6.218, -7.93], [1.528, 6.221, -7.913], [-3.08, 8.893, -7.916], [0.005, 8.89, -7.886], [3.078, 3.55, -7.866], [0.005, 3.572, -7.836], [-1.525, 11.553, -7.817], [-4.596, 11.548, -7.796], [-1.542, 7.994, -7.286], [-3.072, 5.328, -7.274], [3.068, 5.335, -7.26], [-0.008, 5.351, -7.258], [-4.596, 7.996, -7.238], [1.544, 2.679, -7.215], [4.615, 2.676, -7.209], [-3.062, 10.649, -7.216], [-4.603, 7.994, -5.35], [-3.068, 10.649, -5.336], [-3.073, 5.331, -5.37], [-1.54, 7.994, -5.374], [-1.545, 2.669, -5.357], [-0.004, 5.343, -5.36], [-0.002, 0.005, -5.331], [1.542, 2.674, -5.334], [-1.532, 11.546, -4.712], [1.544, 0.891, -4.711], [0.0, 8.878, -4.729], [-3.07, 8.877, -4.712], [1.537, 6.222, -4.723], [-1.541, 6.222, -4.726], [3.078, 3.562, -4.708], [-0.004, 3.561, -4.723], [-1.538, 11.546, -2.831], [1.538, 0.888, -2.831], [0.0, 8.882, -2.831], [-3.077, 8.882, -2.831], [1.538, 6.217, -2.831], [-1.538, 6.217, -2.831], [3.077, 3.553, -2.831], [0.0, 3.553, -2.831], [-3.077, 12.434, -2.204], [0.0, 1.776, -2.204], [-1.538, 9.77, -2.204], [-4.615, 9.77, -2.204], [0.0, 7.105, -2.204], [-3.077, 7.105, -2.204], [1.538, 4.441, -2.204], [-1.538, 4.441, -2.204], [-3.077, 12.434, -0.317], [0.0, 1.776, -0.317], [-1.538, 9.77, -0.317], [-4.615, 9.77, -0.317], [0.0, 7.105, -0.317], [-3.077, 7.105, -0.317], [1.538, 4.441, -0.317], [-1.538, 4.441, -0.317], [-4.615, 7.993, 0.307], [-3.077, 10.658, 0.307], [-3.077, 5.329, 0.307], [-1.538, 7.993, 0.307], [-1.538, 2.664, 0.307], [0.0, 5.329, 0.307], [0.0, 0.0, 0.307], [1.538, 2.664, 0.307], [-4.615, 7.993, 2.2], [-3.077, 10.658, 2.2], [-3.077, 5.329, 2.2], [-1.538, 7.993, 2.2], [-1.538, 2.664, 2.2], [0.0, 5.329, 2.2], [0.0, 0.0, 2.2], [1.538, 2.664, 2.2], [-3.077, 12.434, 2.831], [0.0, 1.776, 2.831], [-1.538, 9.77, 2.831], [-4.615, 9.77, 2.831], [0.0, 7.105, 2.831], [-3.077, 7.105, 2.831], [1.538, 4.441, 2.831], [-1.538, 4.441, 2.831], [-3.072, 12.427, 4.72], [0.003, 1.765, 4.724], [-1.536, 9.774, 4.726], [-4.609, 9.768, 4.726], [-0.007, 7.112, 4.724], [-3.081, 7.112, 4.72], [1.529, 4.44, 4.708], [-1.542, 4.432, 4.708], [-1.529, 11.543, 5.36], [1.556, 0.88, 5.367], [0.002, 8.898, 5.367], [-3.074, 8.89, 5.36], [1.53, 6.221, 5.331], [-1.553, 6.204, 5.324], [3.058, 3.546, 5.324], [-0.0, 3.541, 5.331], [3.041, 3.544, 7.2], [-1.562, 6.189, 7.2], [1.515, 6.22, 7.215], [-0.008, 3.529, 7.215], [-1.513, 11.561, 7.26], [-3.051, 8.893, 7.26], [0.0, 8.904, 7.273], [-4.593, 11.532, 7.273], [-1.538, 7.962, 7.791], [4.589, 2.679, 7.791], [-0.017, 5.306, 7.786], [3.049, 5.323, 7.786], [1.514, 2.645, 7.903], [1.512, 7.98, 7.903], [-3.006, 10.653, 7.948], [-4.582, 8.053, 7.948], [-1.339, 7.6, 9.609], [4.375, 3.031, 9.609], [-1.411, 2.529, 9.644], [-0.051, 5.505, 9.644], [1.24, 2.396, 9.809], [1.158, 7.866, 9.809], [-4.408, 8.25, 9.878], [-2.749, 10.704, 9.878], [-0.718, 9.19, 10.951], [-4.705, 10.766, 10.951], [-0.236, 3.767, 10.986], [1.609, 5.902, 10.987], [3.151, 1.985, 11.025], [-2.856, 7.06, 11.025], [-1.118, 11.394, 11.727], [-2.996, 9.318, 11.725], [3.122, 4.309, 11.901], [-0.856, 5.872, 11.902], [1.077, 2.153, 12.077], [0.868, 7.845, 12.078], [0.879, 4.332, 13.148], [-1.958, 3.919, 13.148], [-1.315, 7.908, 13.14], [0.041, 0.23, 13.142], [-4.514, 9.713, 13.079], [-1.533, 9.88, 13.079], [2.621, 2.753, 13.174], [-2.454, 6.219, 13.173], [-4.098, 7.426, 13.133], [-3.307, 11.384, 13.133], [0.629, 6.271, 13.227], [-0.406, 2.733, 13.226], [3.015, 4.295, 14.388], [0.934, 7.853, 14.447], [-1.133, 11.372, 14.327], [1.114, 2.204, 14.446], [-0.922, 5.789, 14.39], [-3.021, 9.314, 14.325], [-4.718, 10.674, 15.216], [-0.584, 3.614, 15.242], [-2.633, 7.168, 15.214], [3.352, 2.122, 15.213], [1.304, 5.676, 15.244], [-0.804, 9.22, 15.216], [-0.218, 1.354, 16.466], [-2.254, 4.922, 16.478], [-4.328, 8.454, 16.43], [1.598, 3.573, 16.478], [-0.466, 7.122, 16.469], [-2.53, 10.671, 16.428], [1.833, 1.572, 16.445], [-0.204, 5.147, 16.48], [-2.287, 8.698, 16.469], [-1.304, 12.317, 16.466], [2.82, 5.238, 16.482], [0.748, 8.792, 16.445], [3.326, 2.111, 17.694], [1.296, 5.67, 17.728], [-0.765, 9.22, 17.694], [-4.708, 10.701, 17.694], [-0.59, 3.612, 17.725], [-2.65, 7.154, 17.694], [2.999, 4.286, 18.538], [0.944, 7.843, 18.535], [-1.128, 11.379, 18.521], [1.098, 2.208, 18.541], [-0.941, 5.776, 18.549], [-3.001, 9.326, 18.517], [0.034, 0.277, 19.773], [-1.994, 3.892, 19.833], [-4.065, 7.418, 19.756], [-3.313, 11.419, 19.758], [0.83, 4.307, 19.835], [-1.277, 7.876, 19.76], [2.594, 2.744, 19.772], [0.6, 6.293, 19.755], [-1.513, 9.856, 19.775], [-0.408, 2.686, 19.762], [-2.456, 6.197, 19.8], [-4.532, 9.744, 19.752], [3.032, 4.283, 20.975], [0.857, 7.876, 20.98], [-1.117, 11.372, 21.014], [1.081, 2.171, 21.012], [-0.864, 5.785, 21.011], [-3.043, 9.345, 21.005], [-4.713, 10.675, 21.887], [-0.589, 3.547, 22.023], [-2.642, 7.223, 21.835], [3.334, 2.051, 21.853], [1.382, 5.737, 21.93], [-0.868, 9.214, 21.866]]}}, {"contact_face": "(010)", "contact_strains_percent": [6.3, 3.7], "area_angstrom2": 49.2, "formula": "C48B20Ni64Si54", "electron_barrier_eV": 0.91, "hole_barrier_eV": 2.0, "interface_energy_J_per_m2": 1.36, "rough_electron_barrier_at_the_opposite_face_eV": 0.81, "k_mesh": [6, 4, 1], "largest_force_eV_per_angstrom": 0.053, "relaxation_settled": true, "thickest_mixed_layer_angstrom": 0.0, "contact_atoms": 84, "contact_atoms_over_3.6_angstrom_from_the_semiconductors": 56, "structure_from_the_learned_potential": {"lattice_angstrom": [[4.615, 2.664, 0.0], [-4.615, 7.993, 0.0], [0.785, -3.294, 38.401]], "species": ["Ni", "Ni", "Ni", "Ni", "Ni", "Ni", "Ni", "Ni", "B", "B", "B", "B", "Ni", "Ni", "Ni", "Ni", "Ni", "Ni", "Ni", "Ni", "Si", "Si", "Si", "Si", "Si", "Si", "C", "C", "C", "C", "C", "C", "Si", "Si", "Si", "Si", "Si", "Si", "C", "C", "C", "C", "C", "C", "Si", "Si", "Si", "Si", "Si", "Si", "C", "C", "C", "C", "C", "C", "Si", "Si", "Si", "Si", "Si", "Si", "C", "C", "C", "C", "C", "C", "Si", "Si", "Si", "Si", "Si", "Si", "C", "C", "C", "C", "C", "C", "Si", "Si", "Si", "Si", "Si", "Si", "C", "C", "C", "C", "C", "C", "Si", "Si", "Si", "Si", "Si", "Si", "C", "C", "C", "C", "C", "C", "Si", "Si", "Si", "Si", "Si", "Si", "C", "C", "C", "C", "C", "C", "Si", "Si", "Si", "Si", "Si", "Si", "Ni", "Ni", "Ni", "Ni", "Ni", "Ni", "Ni", "Ni", "Ni", "Ni", "B", "B", "Ni", "B", "B", "Ni", "Ni", "Ni", "Ni", "Ni", "Ni", "Ni", "Ni", "Ni", "Ni", "Ni", "Ni", "Ni", "B", "B", "B", "B", "Ni", "Ni", "Ni", "Ni", "Ni", "Ni", "Ni", "Ni", "Ni", "Ni", "Ni", "Ni", "B", "B", "B", "B", "Ni", "Ni", "Ni", "Ni", "Ni", "Ni", "Ni", "Ni", "Ni", "Ni", "Ni", "Ni", "B", "B", "B", "B"], "cartesian_positions_angstrom": [[2.822, 5.613, -15.015], [0.115, 4.979, -15.016], [-2.21, 8.958, -14.884], [0.494, 9.607, -14.884], [0.961, 7.226, -14.312], [0.576, 2.561, -14.311], [3.295, 3.2, -14.22], [-1.738, 6.597, -14.217], [-1.08, 2.284, -13.213], [-0.103, 5.927, -13.213], [-3.37, 6.189, -13.082], [2.127, 1.992, -13.082], [-1.262, 4.292, -12.978], [1.54, 4.763, -12.976], [-3.541, 8.172, -12.653], [-0.853, 8.848, -12.656], [1.126, 7.046, -12.024], [0.501, 2.79, -12.022], [-1.643, 6.459, -11.868], [3.225, 3.348, -11.869], [-1.516, 4.454, -10.558], [1.559, 4.458, -10.556], [-1.541, 9.673, -10.377], [-3.165, 7.155, -10.379], [0.046, 1.665, -10.257], [-0.075, 7.204, -10.256], [1.536, 6.237, -9.889], [0.014, 3.545, -9.89], [-1.572, 6.217, -9.769], [3.057, 3.528, -9.768], [-3.046, 8.855, -9.641], [-0.01, 8.926, -9.642], [1.542, 6.23, -7.935], [0.01, 3.552, -7.936], [3.068, 3.544, -7.876], [-1.551, 6.216, -7.876], [-0.003, 8.898, -7.79], [-3.065, 8.873, -7.789], [-1.537, 2.674, -7.308], [0.008, 5.328, -7.308], [1.544, 7.985, -7.25], [1.532, 2.676, -7.25], [4.604, 2.68, -7.209], [-1.531, 7.978, -7.21], [-3.07, 5.321, -5.348], [-1.535, 7.985, -5.326], [-1.538, 2.671, -5.376], [0.005, 5.326, -5.376], [-0.006, 0.007, -5.326], [1.534, 2.674, -5.348], [0.006, 8.88, -4.717], [1.54, 0.894, -4.717], [1.538, 6.211, -4.735], [-1.532, 6.207, -4.724], [3.071, 3.564, -4.724], [-0.005, 3.556, -4.735], [0.0, 8.882, -2.831], [1.538, 0.888, -2.831], [1.538, 6.217, -2.831], [-1.538, 6.217, -2.831], [3.077, 3.553, -2.831], [0.0, 3.553, -2.831], [-1.538, 9.77, -2.204], [0.0, 1.776, -2.204], [0.0, 7.105, -2.204], [-3.077, 7.105, -2.204], [1.538, 4.441, -2.204], [-1.538, 4.441, -2.204], [-1.538, 9.77, -0.317], [0.0, 1.776, -0.317], [0.0, 7.105, -0.317], [-3.077, 7.105, -0.317], [1.538, 4.441, -0.317], [-1.538, 4.441, -0.317], [-3.077, 5.329, 0.307], [-1.538, 7.993, 0.307], [-1.538, 2.664, 0.307], [0.0, 5.329, 0.307], [0.0, 0.0, 0.307], [1.538, 2.664, 0.307], [-3.077, 5.329, 2.2], [-1.538, 7.993, 2.2], [-1.538, 2.664, 2.2], [0.0, 5.329, 2.2], [0.0, 0.0, 2.2], [1.538, 2.664, 2.2], [-1.538, 9.77, 2.831], [0.0, 1.776, 2.831], [0.0, 7.105, 2.831], [-3.077, 7.105, 2.831], [1.538, 4.441, 2.831], [-1.538, 4.441, 2.831], [-1.533, 9.768, 4.698], [0.012, 1.782, 4.695], [-0.006, 7.093, 4.734], [-3.076, 7.091, 4.724], [1.533, 4.452, 4.71], [-1.548, 4.439, 4.73], [-0.013, 8.871, 5.356], [1.551, 0.883, 5.325], [1.532, 6.215, 5.395], [-1.542, 6.207, 5.4], [3.086, 3.564, 5.288], [-0.003, 3.554, 5.339], [3.099, 3.584, 7.136], [-3.057, 8.876, 7.191], [0.003, 3.55, 7.216], [-0.033, 8.872, 7.24], [1.533, 6.209, 7.31], [-1.547, 6.197, 7.319], [1.578, 2.681, 7.738], [0.005, 0.015, 7.761], [-1.512, 2.656, 7.878], [1.484, 8.01, 7.914], [0.01, 5.277, 7.935], [-1.569, 7.986, 7.94], [1.854, 2.846, 9.54], [-0.079, 0.187, 9.594], [3.184, 5.066, 9.796], [1.325, 8.134, 9.805], [0.12, 5.085, 9.86], [-1.763, 7.961, 9.87], [0.681, 1.717, 10.928], [1.568, 6.313, 10.959], [3.199, 1.903, 10.971], [-1.529, 5.916, 11.008], [-3.522, 7.276, 11.312], [1.669, 3.985, 11.459], [-0.251, 7.875, 11.547], [-0.755, 3.586, 11.551], [3.918, 3.683, 12.781], [0.066, 5.572, 12.824], [-0.427, 9.606, 12.825], [0.65, 2.579, 12.826], [-2.727, 5.016, 12.896], [2.13, 5.58, 12.87], [-1.683, 6.785, 12.903], [-2.394, 9.125, 12.909], [-3.391, 7.21, 13.917], [1.704, 3.879, 13.924], [-0.902, 3.377, 13.972], [-0.435, 7.89, 13.991], [-1.41, 5.744, 14.791], [0.788, 1.675, 14.752], [1.346, 6.262, 14.795], [3.53, 2.274, 14.74], [0.335, 4.234, 15.952], [-2.017, 8.176, 15.884], [3.158, 4.564, 15.907], [0.933, 8.545, 15.955], [-0.295, 6.942, 15.978], [1.947, 2.927, 15.927], [-1.672, 3.991, 15.974], [-4.032, 7.938, 15.919], [-1.443, 5.695, 17.172], [0.849, 1.679, 17.128], [1.296, 6.275, 17.174], [3.578, 2.277, 17.124], [1.774, 3.885, 17.887], [-0.545, 7.897, 17.873], [-0.959, 3.303, 17.882], [-3.275, 7.311, 17.881], [0.004, 5.374, 19.117], [2.31, 1.365, 19.074], [-2.876, 5.032, 19.113], [-0.58, 1.037, 19.073], [2.018, 5.613, 19.094], [-0.292, 9.608, 19.072], [0.643, 2.654, 19.076], [-1.662, 6.655, 19.093], [1.778, 3.89, 20.272], [-0.517, 7.876, 20.265], [-0.969, 3.328, 20.269], [-3.274, 7.309, 20.269], [-1.464, 5.704, 21.08], [0.853, 1.7, 21.008], [1.292, 6.261, 21.08], [3.598, 2.274, 21.008], [0.296, 4.236, 22.2], [-1.961, 8.216, 22.195], [3.222, 4.572, 22.197], [0.9, 8.519, 22.198], [-0.326, 6.903, 22.271], [1.983, 2.958, 22.189], [-1.715, 3.981, 22.272], [-3.979, 7.954, 22.189]]}, "structure_relaxed_in_r2scan": {"lattice_angstrom": [[4.615, 2.664, 0.0], [-4.615, 7.993, 0.0], [0.803, -3.281, 38.355]], "species": ["Ni", "Ni", "Ni", "Ni", "Ni", "Ni", "Ni", "Ni", "B", "B", "B", "B", "Ni", "Ni", "Ni", "Ni", "Ni", "Ni", "Ni", "Ni", "Si", "Si", "Si", "Si", "Si", "Si", "C", "C", "C", "C", "C", "C", "Si", "Si", "Si", "Si", "Si", "Si", "C", "C", "C", "C", "C", "C", "Si", "Si", "Si", "Si", "Si", "Si", "C", "C", "C", "C", "C", "C", "Si", "Si", "Si", "Si", "Si", "Si", "C", "C", "C", "C", "C", "C", "Si", "Si", "Si", "Si", "Si", "Si", "C", "C", "C", "C", "C", "C", "Si", "Si", "Si", "Si", "Si", "Si", "C", "C", "C", "C", "C", "C", "Si", "Si", "Si", "Si", "Si", "Si", "C", "C", "C", "C", "C", "C", "Si", "Si", "Si", "Si", "Si", "Si", "C", "C", "C", "C", "C", "C", "Si", "Si", "Si", "Si", "Si", "Si", "Ni", "Ni", "Ni", "Ni", "Ni", "Ni", "Ni", "Ni", "Ni", "Ni", "B", "B", "Ni", "B", "B", "Ni", "Ni", "Ni", "Ni", "Ni", "Ni", "Ni", "Ni", "Ni", "Ni", "Ni", "Ni", "Ni", "B", "B", "B", "B", "Ni", "Ni", "Ni", "Ni", "Ni", "Ni", "Ni", "Ni", "Ni", "Ni", "Ni", "Ni", "B", "B", "B", "B", "Ni", "Ni", "Ni", "Ni", "Ni", "Ni", "Ni", "Ni", "Ni", "Ni", "Ni", "Ni", "B", "B", "B", "B"], "cartesian_positions_angstrom": [[2.808, 5.639, -14.984], [0.132, 4.946, -14.984], [-2.204, 8.928, -14.864], [0.475, 9.622, -14.865], [0.908, 7.222, -14.331], [0.553, 2.512, -14.328], [3.244, 3.187, -14.216], [-1.772, 6.55, -14.216], [-1.098, 2.272, -13.189], [-0.121, 5.912, -13.188], [-3.409, 6.192, -13.06], [2.115, 1.95, -13.059], [-1.28, 4.28, -12.96], [1.525, 4.748, -12.96], [-3.568, 8.152, -12.638], [-0.88, 8.828, -12.638], [1.134, 7.062, -12.054], [0.524, 2.784, -12.051], [-1.636, 6.451, -11.849], [3.228, 3.356, -11.848], [-1.52, 4.456, -10.538], [1.559, 4.451, -10.538], [-1.536, 9.648, -10.4], [-3.182, 7.17, -10.4], [0.058, 1.675, -10.28], [-0.058, 7.208, -10.28], [1.543, 6.229, -9.867], [0.012, 3.552, -9.867], [-1.571, 6.224, -9.774], [3.065, 3.522, -9.773], [-3.048, 8.859, -9.634], [-0.006, 8.919, -9.634], [1.545, 6.228, -7.93], [0.013, 3.554, -7.93], [3.076, 3.538, -7.889], [-1.552, 6.225, -7.89], [0.0, 8.899, -7.794], [-3.062, 8.874, -7.794], [-1.533, 2.668, -7.301], [0.004, 5.333, -7.301], [1.547, 7.988, -7.245], [1.537, 2.676, -7.244], [4.609, 2.68, -7.202], [-1.529, 7.982, -7.203], [-3.069, 5.323, -5.351], [-1.534, 7.986, -5.328], [-1.537, 2.668, -5.378], [0.004, 5.329, -5.378], [-0.005, 0.008, -5.328], [1.537, 2.675, -5.35], [0.006, 8.881, -4.712], [1.541, 0.894, -4.712], [1.539, 6.212, -4.732], [-1.532, 6.209, -4.718], [3.073, 3.562, -4.718], [-0.004, 3.557, -4.732], [0.0, 8.882, -2.831], [1.538, 0.888, -2.831], [1.538, 6.217, -2.831], [-1.538, 6.217, -2.831], [3.077, 3.553, -2.831], [0.0, 3.553, -2.831], [-1.538, 9.77, -2.204], [0.0, 1.776, -2.204], [0.0, 7.105, -2.204], [-3.077, 7.105, -2.204], [1.538, 4.441, -2.204], [-1.538, 4.441, -2.204], [-1.538, 9.77, -0.317], [0.0, 1.776, -0.317], [0.0, 7.105, -0.317], [-3.077, 7.105, -0.317], [1.538, 4.441, -0.317], [-1.538, 4.441, -0.317], [-3.077, 5.329, 0.307], [-1.538, 7.993, 0.307], [-1.538, 2.664, 0.307], [0.0, 5.329, 0.307], [0.0, 0.0, 0.307], [1.538, 2.664, 0.307], [-3.077, 5.329, 2.2], [-1.538, 7.993, 2.2], [-1.538, 2.664, 2.2], [0.0, 5.329, 2.2], [0.0, 0.0, 2.2], [1.538, 2.664, 2.2], [-1.538, 9.77, 2.831], [0.0, 1.776, 2.831], [0.0, 7.105, 2.831], [-3.077, 7.105, 2.831], [1.538, 4.441, 2.831], [-1.538, 4.441, 2.831], [-1.536, 9.772, 4.702], [0.01, 1.787, 4.701], [-0.007, 7.099, 4.737], [-3.077, 7.096, 4.731], [1.532, 4.455, 4.713], [-1.547, 4.443, 4.735], [-0.017, 8.875, 5.354], [1.548, 0.889, 5.326], [1.532, 6.22, 5.388], [-1.541, 6.212, 5.398], [3.083, 3.569, 5.285], [-0.003, 3.559, 5.341], [3.094, 3.592, 7.134], [-3.064, 8.884, 7.202], [0.003, 3.561, 7.228], [-0.04, 8.882, 7.245], [1.533, 6.218, 7.308], [-1.549, 6.207, 7.324], [1.575, 2.692, 7.745], [-0.004, 0.022, 7.756], [-1.515, 2.666, 7.872], [1.481, 8.019, 7.906], [0.012, 5.292, 7.941], [-1.578, 7.991, 7.948], [1.887, 2.834, 9.548], [-0.126, 0.195, 9.588], [3.182, 5.045, 9.78], [1.339, 8.12, 9.784], [0.136, 5.147, 9.865], [-1.78, 7.944, 9.882], [0.729, 1.674, 10.928], [1.605, 6.331, 10.975], [3.206, 1.862, 10.995], [-1.546, 5.858, 11.036], [-3.528, 7.24, 11.278], [1.664, 4.006, 11.439], [-0.237, 7.812, 11.522], [-0.72, 3.568, 11.504], [3.946, 3.661, 12.781], [0.06, 5.527, 12.842], [-0.417, 9.576, 12.815], [0.659, 2.577, 12.808], [-2.782, 5.026, 12.936], [2.123, 5.593, 12.872], [-1.677, 6.74, 12.91], [-2.409, 9.132, 12.934], [-3.39, 7.209, 13.923], [1.726, 3.867, 13.91], [-0.909, 3.341, 13.954], [-0.473, 7.884, 13.985], [-1.389, 5.727, 14.796], [0.789, 1.687, 14.76], [1.348, 6.245, 14.801], [3.546, 2.278, 14.738], [0.351, 4.236, 15.929], [-2.011, 8.204, 15.877], [3.175, 4.556, 15.898], [0.962, 8.527, 15.934], [-0.298, 6.951, 15.968], [1.957, 2.915, 15.929], [-1.664, 3.982, 15.964], [-4.025, 7.931, 15.917], [-1.414, 5.682, 17.167], [0.867, 1.667, 17.132], [1.298, 6.288, 17.17], [3.584, 2.299, 17.124], [1.758, 3.891, 17.872], [-0.557, 7.907, 17.851], [-0.957, 3.28, 17.862], [-3.272, 7.284, 17.86], [0.004, 5.364, 19.108], [2.31, 1.342, 19.067], [-2.882, 5.034, 19.096], [-0.596, 1.042, 19.07], [2.024, 5.61, 19.074], [-0.292, 9.614, 19.05], [0.652, 2.646, 19.057], [-1.656, 6.66, 19.07], [1.766, 3.892, 20.256], [-0.517, 7.876, 20.241], [-0.965, 3.321, 20.246], [-3.277, 7.293, 20.249], [-1.46, 5.702, 21.051], [0.872, 1.69, 20.99], [1.299, 6.269, 21.05], [3.6, 2.286, 20.991], [0.292, 4.269, 22.159], [-1.944, 8.243, 22.16], [3.256, 4.57, 22.162], [0.921, 8.498, 22.161], [-0.33, 6.898, 22.248], [1.979, 2.965, 22.168], [-1.716, 3.974, 22.249], [-3.972, 7.943, 22.167]]}}], "notes_on_the_results": {"notes": ["the search could add or remove atoms at the chemical potentials given, as if from a reservoir, and the interface energy includes what that gained; had the two crystals been their only source, with pure elements left over, the same cells would give 1.91 J/m², or less if those elements reacted in turn"]}, "run_times": ["structure search with the learned potential PET-MAD, 3 runs (123 to 244 atoms): 665 to 1,394 s each on 16 vCPUs (AMD EPYC, Intel Xeon).", "r²SCAN relaxation in our DFT code, 3 runs (123 to 244 atoms): 135 to 558 s each on 16 vCPUs (Intel Xeon).", "r²SCAN single point in our DFT code (123 atoms): 863 s on 16 vCPUs (Intel Xeon).", "r²SCAN single point in our DFT code, 2 runs (186 to 244 atoms): 284 to 298 s each on 16 vCPUs (Intel Xeon)."]}